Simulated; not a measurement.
{"formula": "Ag6InGa12", "space_group": "R-3m", "property": "electric field gradients and quadrupole couplings", "method": {"name": "r²SCAN", "program": "dft", "known_error": "In our tests on 74 crystals, 83 quadrupole couplings of various elements lay typically 10% from the measured ones, and within 25% four times in five, though small ones can be far off."}, "notes": ["The gradients are for atoms at rest. Vzz is the tensor's principal value of largest size. A coupling is the size of eQVzz/h, for the isotope's tabulated quadrupole moment Q (Stone, IAEA, INDC(NDS)-0833, 2021). A site's number counts its element's sites in the structure's order.", "Spin–orbit coupling is left out, which can move the gradients at and beside In. In our tests it moved some heavy elements' by next to nothing, and Bi's in Bi₂Se₃ by over half."], "caution": "Some of these results are doubtful; see the notes after them.", "structure": {"cell": {"a": 12.443, "c": 8}, "sites": [["Ag", "18h", 0.1225, 0.8775, 0.5794], ["In", "3a", 0, 0, 0], ["Ga", "18g", 0.3745, 0, 0.5], ["Ga", "18h", 0.0909, 0.9091, 0.2471]], "relaxed_in": "r²SCAN", "starting_structure": "a calculated one from the Alexandria database"}, "values": {"sites": {"Ag": {"Vzz_1e21_V_per_m2": 2.5, "asymmetry": 0.58}, "In": {"Vzz_1e21_V_per_m2": -8.63, "asymmetry": 0.0, "isotope": "115In", "quadrupole_coupling_size_MHz": 161, "highest_NQR_line_MHz": 26.9}, "Ga1": {"Vzz_1e21_V_per_m2": -3.11, "asymmetry": 0.02, "Vzz_axis": "at 19° to its shortest bond (to Ga)", "isotope": "69Ga", "quadrupole_coupling_size_MHz": 12.9, "highest_NQR_line_MHz": 6.43}, "Ga2": {"Vzz_1e21_V_per_m2": 4.02, "asymmetry": 0.11, "Vzz_axis": "at right angles to c", "isotope": "69Ga", "quadrupole_coupling_size_MHz": 16.6, "highest_NQR_line_MHz": 8.34}}}, "ground_state": {"method": "r²SCAN", "program": "dft", "energy_above_hull_meV_per_atom": 86, "magnetic_order": "none"}, "notes_on_the_results": {"notes": ["At Ga1, a coarser mesh of k-points changes the gradient by 10%.", "By Löwdin's projections, Ga1's p orbital along the axis of Vzz holds 0.73 electrons, and the two across it 0.68 each on average; Ga2's p orbital along the axis of Vzz holds 0.61 electrons, and the two across it 0.75 each on average. These counts move charge from anions to cations, so they compare only between sites with like neighbours, and to about 0.03 electron. In our tests an imbalance of under 0.2 electron followed the gradient poorly.", "At Ag and In, a coarser mesh of k-points may change the gradient by up to a quarter, or by 0.04 × 10²¹ V/m² where it is small."]}, "run_times": {"this_property": ["r²SCAN single point with electric field gradients, 2 runs (19 atoms): 22 s (256 k-points) and 27 s (475 k-points) on 16 vCPUs (Intel Xeon).", "r²SCAN single point (19 atoms, 7×7×7 k-mesh): 27 s on 16 vCPUs (Intel Xeon).", "Together these used 20 vCPU-minutes."]}}